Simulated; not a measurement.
{"material": "amorphous Fe₅₂Co₃₀Hf₁₈", "nominal_atomic_percent": {"Co": 30.0, "Fe": 52.0, "Hf": 18.0}, "how_its_cells_were_made": "The learned potential PET-OMat-S 1.0 cooled 4 melts of about 100 atoms (starting temperature 1800 to 2000 K) at 14 to 16 K/ps, with its pressure corrected to DFT's, to 45% of their starting temperature, and then to 300 K in a few ps. VASP, in r²SCAN at one k-point, with collinear spin from a ferromagnetic start, then relaxed each glass's atoms and volume at 0 K. So fast a quench leaves more disorder than a real glass has, and the composition may really crystallise or unmix.", "cell": "Number 4 of 4. One cell's values scatter about the glass's.", "atoms_in_the_cell": {"Co": 30, "Fe": 52, "Hf": 18}, "structure": {"method": "A learned potential's quench, relaxed in r²SCAN by VASP.", "cubic_cell_side_angstrom": 10.978, "positions_angstrom": {"Co": [[2.7, 7.07, 0.64], [0.79, 9.85, 7.5], [8.05, 8.62, 8.87], [8.45, 1.69, 6.39], [9.96, 5.81, 1.32], [8.63, 4.12, 2.73], [6.07, 8.84, 1.96], [10.63, 3.3, 9.31], [3.46, 1.76, 7.81], [3.61, 8.0, 3.24], [6.74, 0.04, 5.55], [4.49, 0.5, 1.72], [3.25, 2.14, 5.32], [0.06, 5.42, 8.32], [1.29, 7.17, 4.35], [6.43, 7.02, 8.28], [9.14, 3.83, 7.47], [4.6, 8.14, 6.74], [7.98, 6.35, 4.65], [3.82, 5.23, 10.52], [6.91, 7.42, 10.69], [6.47, 5.04, 3.38], [6.04, 5.33, 10.01], [9.06, 9.7, 2.5], [5.06, 3.29, 9.24], [2.03, 0.37, 6.17], [3.09, 2.42, 2.77], [9.93, 1.24, 8.18], [3.66, 5.55, 3.13], [2.4, 7.88, 7.6]], "Fe": [[1.18, 1.68, 4.06], [0.26, 7.57, 0.11], [3.05, 10.93, 3.79], [10.65, 7.82, 8.73], [7.88, 0.07, 8.99], [5.71, 7.24, 4.04], [6.07, 9.71, 7.88], [0.72, 5.1, 10.87], [9.73, 3.62, 0.47], [10.08, 1.3, 10.57], [2.75, 9.05, 5.46], [3.23, 10.04, 7.99], [10.79, 9.94, 0.88], [0.34, 7.76, 6.4], [1.7, 8.74, 1.99], [5.11, 9.69, 4.13], [7.52, 9.09, 4.18], [3.52, 6.51, 5.38], [8.88, 0.25, 4.5], [7.84, 2.34, 1.15], [5.47, 0.88, 8.66], [7.32, 2.42, 4.0], [6.82, 8.24, 6.18], [6.32, 9.81, 10.72], [3.88, 9.26, 1.19], [5.79, 5.76, 6.05], [4.75, 3.86, 4.39], [1.98, 6.61, 9.41], [4.44, 0.03, 6.19], [2.68, 4.24, 1.33], [10.55, 7.91, 2.45], [4.18, 5.88, 8.09], [3.61, 2.15, 10.86], [1.92, 5.65, 6.93], [1.1, 2.69, 0.31], [1.31, 6.15, 2.21], [8.92, 8.56, 0.2], [8.35, 10.93, 0.38], [10.7, 5.41, 5.95], [1.84, 9.2, 10.07], [6.79, 4.69, 7.92], [0.31, 3.77, 2.31], [3.71, 4.04, 6.68], [10.23, 5.71, 3.66], [9.6, 7.99, 4.71], [7.45, 4.8, 0.84], [6.0, 1.23, 0.0], [3.93, 10.79, 10.22], [10.22, 10.02, 9.48], [10.73, 0.75, 6.04], [7.69, 4.27, 5.54], [5.04, 1.36, 4.06]], "Hf": [[4.42, 8.06, 9.64], [5.9, 2.47, 6.56], [0.96, 2.89, 6.86], [8.7, 6.56, 7.04], [1.84, 4.43, 4.4], [9.9, 3.1, 4.75], [8.95, 5.85, 9.91], [7.99, 7.08, 2.28], [7.74, 2.77, 9.52], [9.97, 1.31, 2.29], [0.44, 9.92, 4.15], [1.93, 0.4, 1.33], [6.88, 0.26, 2.56], [2.41, 3.87, 9.12], [5.39, 3.27, 1.69], [9.11, 9.75, 6.79], [5.15, 6.49, 1.39], [1.45, 0.86, 9.19]]}}, "density": {"method": "The volume that VASP's r²SCAN gave after the learned potential's quench.", "known_error": "Against 31 measured amorphous metals it was 3% high on average, and its root-mean-square error in a change was 9%.", "g_per_cm3": 9.9}}